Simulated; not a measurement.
{"formula": "Rb2Zr6O13", "space_group": "C2/m", "property": "electric field gradients and quadrupole couplings", "method": {"name": "r²SCAN", "program": "dft", "known_error": "In our tests on 74 crystals, 83 quadrupole couplings of various elements lay typically 10% from the measured ones, and within 25% four times in five, though small ones can be far off."}, "notes": ["The gradients are for atoms at rest. Vzz is the tensor's principal value of largest size. A coupling is the size of eQVzz/h, for the isotope's tabulated quadrupole moment Q (Stone, IAEA, INDC(NDS)-0833, 2021). A site's number counts its element's sites in the structure's order.", "The remaining notes are on the crystal's structure and ground state.", "The gap in r²SCAN is typically 20 to 30% too narrow, by our tests."], "structure": {"cell": {"a": 17.059, "b": 4.022, "c": 9.856, "beta": 99.17}, "sites": [["Rb", "4i", 0.4562, 0, 0.2507], ["Zr", "4i", 0.1131, 0, 0.093], ["Zr", "4i", 0.1706, 0, 0.4349], ["Zr", "4i", 0.2319, 0, 0.7767], ["O", "2a", 0, 0, 0], ["O", "4i", 0.0783, 0, 0.2899], ["O", "4i", 0.1376, 0, 0.6185], ["O", "4i", 0.1639, 0, 0.9161], ["O", "4i", 0.2357, 0, 0.2429], ["O", "4i", 0.293, 0, 0.5731], ["O", "4i", 0.3545, 0, 0.8832]], "relaxed_in": "r²SCAN", "starting_structure": "a guess, made by putting other elements into another crystal's structure, and relaxing or resizing it with learned potentials"}, "values": {"sites": {"Rb": {"Vzz_1e21_V_per_m2": 5.37, "asymmetry": 0.39, "Vzz_axis": "at 83° to its shortest bond (to O)", "isotope": "87Rb", "quadrupole_coupling_size_MHz": 17.3, "highest_NQR_line_MHz": 8.88}, "Zr1": {"Vzz_1e21_V_per_m2": -5.89, "asymmetry": 0.67, "isotope": "91Zr", "quadrupole_coupling_size_MHz": 25.1, "highest_NQR_line_MHz": 7.01}, "Zr2": {"Vzz_1e21_V_per_m2": -11.0, "asymmetry": 0.49, "isotope": "91Zr", "quadrupole_coupling_size_MHz": 47.0, "highest_NQR_line_MHz": 13.5}, "Zr3": {"Vzz_1e21_V_per_m2": -5.18, "asymmetry": 0.33, "isotope": "91Zr", "quadrupole_coupling_size_MHz": 22.0, "highest_NQR_line_MHz": 6.47}, "O1": {"Vzz_1e21_V_per_m2": 1.57, "asymmetry": 0.21, "isotope": "17O", "quadrupole_coupling_size_MHz": 0.971, "highest_NQR_line_MHz": 0.289}, "O2": {"Vzz_1e21_V_per_m2": -1.91, "asymmetry": 0.09, "isotope": "17O", "quadrupole_coupling_size_MHz": 1.18, "highest_NQR_line_MHz": 0.355}, "O3": {"Vzz_1e21_V_per_m2": -2.06, "asymmetry": 0.71, "isotope": "17O", "quadrupole_coupling_size_MHz": 1.28, "highest_NQR_line_MHz": 0.355}, "O4": {"Vzz_1e21_V_per_m2": -1.05, "asymmetry": 0.42, "isotope": "17O", "quadrupole_coupling_size_MHz": 0.651, "highest_NQR_line_MHz": 0.189}, "O5": {"Vzz_1e21_V_per_m2": -0.85, "asymmetry": 0.31, "isotope": "17O", "quadrupole_coupling_size_MHz": 0.526, "highest_NQR_line_MHz": 0.155}, "O6": {"Vzz_1e21_V_per_m2": 1.16, "asymmetry": 0.67, "isotope": "17O", "quadrupole_coupling_size_MHz": 0.717, "highest_NQR_line_MHz": 0.201}, "O7": {"Vzz_1e21_V_per_m2": -2.23, "asymmetry": 0.28, "isotope": "17O", "quadrupole_coupling_size_MHz": 1.38, "highest_NQR_line_MHz": 0.408}}}, "ground_state": {"method": "r²SCAN", "program": "dft", "energy_above_hull_meV_per_atom": 15, "magnetic_order": "none"}, "run_times": {"this_property": ["r²SCAN single point with electric field gradients (21 atoms, 120 k-points): 11 s on 16 vCPUs (Intel Xeon)."]}}